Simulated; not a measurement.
{"formula": "K3ReF8", "space_group": "P6_3mc", "property": "band gap", "method": {"name": "HSE06, without phonons or spin–orbit coupling", "program": "dft", "known_error": "In our one test on a magnet of a 4d or 5d metal HSE06's gap was about 2 eV wider than the measured one, and in 44 magnetic insulators of 3d metals it missed by 0.7 eV on average."}, "notes": ["Excitations within a partly filled d shell can absorb light far below this gap.", "Spin–orbit coupling, which is left out, may change this gap.", "The remaining notes are on the crystal's structure and ground state.", "The magnetic orders were compared without spin–orbit coupling, which is strong on Re, and can change which is lowest.", "r²SCAN can choose the wrong magnetic order, or give one to a crystal that really has none."], "caution": "The crystal's structure or ground state is in some doubt; see the notes after the results.", "values": {"band_gap_eV": 3.72, "gap_type": "direct", "valence_top_at": "L", "conduction_bottom_at": "L", "least_direct_gap_eV": 3.72, "band_gap_with_spin_orbit_eV": null}, "structure": {"cell": {"a": 7.921, "c": 6.797}, "sites": [["K", "6c", 0.1539, 0.8461, 0], ["Re", "2b", "1/3", "2/3", 0.4394], ["F", "2a", 0, 0, 0.2574], ["F", "2b", "1/3", "2/3", 0.1505], ["F", "6c", 0.2224, 0.7776, 0.6147], ["F", "6c", 0.4696, 0.5304, 0.3555]], "relaxed_in": "r²SCAN", "starting_structure": "a calculated one from the Alexandria database"}, "ground_state": {"method": "r²SCAN", "program": "dft", "energy_above_hull_meV_per_atom": 13, "band_gap_eV": 2.28, "band_gap_with_spin_orbit_eV": 2.02, "magnetic_order": "antiferromagnetic", "kind_of_order_is_decided_in_this_method": false}, "notes_on_the_results": {"notes": ["The valence bands are as high at M, to within 0.01 eV.", "HSE06 with spin–orbit coupling isn't set up here for magnets. The change that the coupling makes in r²SCAN would leave a gap of 3.46 eV, but what it does to this partly filled shell there needn't hold in HSE06.", "The remaining notes are on the crystal's structure and ground state.", "The magnetic order is undecided, since the lowest states are too close to rank with confidence.", "The gap depends on the order: in r²SCAN and on the same k-points, another state, with a net moment of 2.0 μB per formula unit, has a gap that is 0.13 eV narrower."]}, "run_times": {"this_property": ["HSE06 single point with band energies (24 atoms, 3×3×3 k-mesh, bands at 4 k-points, spin-polarised): 2.2 min on 16 vCPUs (Intel Xeon)."]}}